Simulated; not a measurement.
{"formula": "Mg14ZnCrO16", "space_group": "Pmmm", "property": "refractive index and optical absorption", "method": {"name": "r²SCAN+U by independent particles, moved to HSE06's gap, without excitons, local fields, phonons or spin–orbit coupling", "program": "dft", "known_error": "We have no test on magnets, and in our tests on 54 other crystals with direct gaps over 1.2 eV, it missed the refractive index measured below the gap by 3% on average."}, "notes": ["In a magnet one shift for all transitions is crude, and those within an ion's own shell, which colour many such crystals, are missing.", "The onsets share the error of HSE06's gap. In our tests on 44 magnetic insulators of 3d metals, HSE06 missed the measured gap, mostly an edge of absorption, by 0.7 eV on average, and was usually too wide.", "Coordinates of k are in the reciprocal axes of the conventional cell.", "The remaining notes are on the crystal's structure and ground state.", "In our tests on oxides, the gap in r²SCAN with a U missed measured ones by 0.5 eV on average, and was about as often too wide as too narrow.", "r²SCAN+U can choose the wrong magnetic order, or give one to a crystal that really has none.", "With a U, an order of the d orbitals can distort a crystal far more than it really does."], "caution": "Some of these results are doubtful; see the notes after them.", "structure": {"cell": {"a": 4.213, "b": 8.375, "c": 8.544}, "sites": [["Mg", "1a", 0, 0, 0], ["Mg", "1g", 0, 0.5, 0.5], ["Mg", "2o", 0.5, 0.2498, 0], ["Mg", "2p", 0.5, 0.2496, 0.5], ["Mg", "2s", 0.5, 0, 0.2499], ["Mg", "2t", 0.5, 0.5, 0.2538], ["Mg", "4u", 0, 0.2507, 0.2522], ["Zn", "1c", 0, 0, 0.5], ["Cr", "1e", 0, 0.5, 0], ["O", "1b", 0.5, 0, 0], ["O", "1d", 0.5, 0, 0.5], ["O", "1f", 0.5, 0.5, 0], ["O", "1h", 0.5, 0.5, 0.5], ["O", "2m", 0, 0.2517, 0], ["O", "2n", 0, 0.249, 0.5], ["O", "2q", 0, 0, 0.2444], ["O", "2r", 0, 0.5, 0.2642], ["O", "4v", 0.5, 0.2498, 0.2497]], "relaxed_in": "r²SCAN+U (U = 1 eV on Cr)", "starting_structure": "a calculated one from the Materials Project"}, "values": {"refractive_index_at_long_wavelengths": 1.74, "electronic_permittivity": 3.03, "refractive_index_at_589_nm": 1.78, "refractive_index_at_589_nm_by_polarisation": {"along a": 1.85, "along b": 1.74, "along c": 1.74}, "birefringence_at_long_wavelengths": 0.061, "birefringence_at_589_nm": 0.118, "abbe_number": null, "onset_of_direct_absorption_at_1_per_μm_eV": 2.9, "onset_above_band_gap_eV": 0.71, "onset_of_direct_absorption_at_10_per_μm_eV": 2.94, "direct_absorption_at_589_nm_per_μm": 0, "efficiency_of_an_ideal_solar_cell_0.5_μm_thick_by_direct_absorption_percent": 3.1}, "ground_state": {"method": "r²SCAN+U", "program": "dft", "energy_above_hull_meV_per_atom": 54, "magnetic_order": "ferromagnetic", "kind_of_order_is_decided_in_this_method": false}, "notes_on_the_results": {"notes": ["Every transition is moved up by 1.43 eV, which makes the least direct gap 2.90 eV, as in HSE06. The band gap in HSE06 is 2.19 eV, and without phonons nothing is absorbed between the two. The calculated cell is nearly 16 copies of a smaller one, whose bands it folds together, so the least direct gap here may be an indirect gap of that smaller cell.", "The transition across r²SCAN+U's least direct gap, at a point near k = (0.15, 0, 0.46) in this cell's folded zone, is weak: its Kane energy 2|p|²/m is 0.26 eV, as a mean over polarisations (0.79 along a, 0.00 along b and 0.00 along c). No transition at that point up to 3.0 eV higher has a mean Kane energy of 1 eV. But absorption is strong just above that gap, so the transition across the least direct gap doesn't describe the edge.", "Some polarisation reaches 1 per μm at 2.90 eV, but from 3.41 to 5.04 eV none does, and only at 6.42 eV do they all. By axis, it is first reached at 2.90 eV along a, 6.36 eV along b and 5.52 eV along c. In between, the strongest absorption falls back to 0.20 per μm, at 3.44 eV.", "Up to 10 eV, the mean ε₂, smoothed by 0.1 eV, has a peak of 1.1 at 3.0 eV.", "The mean index rises by 0.0513 from 656 to 486 nm, for an Abbe number of 15.2, which doesn't count, since with phonons the crystal would absorb some of that light across its indirect gap.", "Sunlight (AM1.5G) offers 10.7 mA/cm² above the band gap of 2.19 eV, of which a film 500 nm thick on a mirror, with no reflection at its front, absorbs 1.8 by direct transitions. With only the radiative loss of a perfect absorber with that gap, a film's efficiency would be 3.1%.", "A weaker band lies below the main absorption, and the onset at 1 per μm may be either's.", "The remaining notes are on the crystal's structure and ground state.", "The crystal's relaxation began in space group P4/mmm with 32 atoms in the primitive cell, and didn't keep that symmetry.", "The magnetic order is undecided, since the lowest states are too close to rank with confidence."]}, "run_times": {"this_property": ["HSE06 single point with band energies (32 atoms, 45 k-points, bands at 8 k-points, spin-polarised): 57 s on 16 vCPUs (AMD EPYC).", "r²SCAN+U single point with independent-particle optics (32 atoms, 144 k-points, 72-point k-mesh for the optics, 214 bands, k·p interpolation between the k-points, spin-polarised): 52 s on 16 vCPUs (AMD EPYC).", "r²SCAN+U single point with independent-particle optics (32 atoms, 144 k-points, 1 k-point for the optics, 44 empty bands, spin-polarised): 38 s on 16 vCPUs (AMD EPYC).", "Together these used 39 vCPU-minutes."]}}